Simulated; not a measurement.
{"formula": "MnH2Cl4", "space_group": "C2/m", "property": "effective masses", "method": {"name": "r²SCAN+U+rVV10 without spin–orbit coupling or phonons, as the bare bands' conductivity masses, averaged over each edge's carriers at 300 K", "program": "The DFT code and BoltzTraP2 26.3.1", "known_error": "We have no test on magnets, whose masses depend strongly on the functional and the U."}, "notes": ["A carrier's mass is the harmonic mean over directions.", "The distance to the next band is the least at one k-point, among the states within 0.1 eV of the edge.", "The moments are held in their order, which a real crystal may have lost at 300 K. Another order, even of nearly the same energy, can halve or double a heavy mass.", "Values are capped at 50 mₑ. A heavier mass is only rough, and the interpolation's noise can make it far too light.", "These masses can depend strongly on the U, and with the same U two codes differed by a quarter in one of our tests. Real carriers in such a crystal may hop as small polarons, which are left out.", "The remaining notes are on the crystal's structure and ground state.", "In our tests on five chlorides and bromides, the gap in r²SCAN with a U was up to 1.5 eV too narrow.", "r²SCAN+U+rVV10 can choose the wrong magnetic order, or give one to a crystal that really has none."], "caution": "The crystal's structure or ground state is in some doubt; see the notes after the results.", "structure": {"cell": {"a": 11.621, "b": 3.688, "c": 6.47, "beta": 94.22}, "sites": [["Mn", "2a", 0, 0, 0], ["H", "4i", 0.2294, 0, 0.2711], ["Cl", "4i", 0.129, 0, 0.3563], ["Cl", "4i", 0.3804, 0, 0.1324]], "relaxed_in": "r²SCAN+U+rVV10 (U = 1.7 eV on Mn)", "starting_structure": "a calculated one from the Alexandria database"}, "values": {"electron_mass_mₑ": 2.0, "electron_masses_by_direction_mₑ": {"along b": 0.86, "at 17° from [10−1]": 3.3, "at 15° from [101]": "over 50"}, "electron_density_of_states_mass_mₑ": 3.8, "effective_density_of_conduction_states_at_300_K_per_cm3": 1.8e+20, "distance_to_the_next_conduction_band_of_its_spin_eV": 0.57, "hole_mass_mₑ": 1.8, "hole_masses_by_direction_mₑ": {"along b": 0.61, "at 17° from [10−1]": "over 50", "at 14° from [101]": "over 50"}, "hole_density_of_states_mass_mₑ": 5.8, "effective_density_of_valence_states_at_300_K_per_cm3": 3.5e+20, "distance_to_the_next_valence_band_of_its_spin_eV": 0.68}, "ground_state": {"method": "r²SCAN+U+rVV10", "program": "dft", "energy_above_hull_meV_per_atom": 24, "magnetic_order": "antiferromagnetic", "kind_of_order_is_decided_in_this_method": false}, "notes_on_the_results": {"notes": ["Electrons: 0.86 mₑ along b, 3.28 at 17° from [10−1] and 1100 at 15° from [101], with a harmonic mean of 2.05. Their density-of-states mass, with all bands and valleys, is 3.76 mₑ. At the edge's own wavevector, the next band of its spin lies 0.70 eV higher. Among the states within 0.1 eV of the edge, that vertical distance falls to about 0.57 eV.", "Holes: 0.61 mₑ along b, 68 at 17° from [10−1] and 12000 at 14° from [101], with a harmonic mean of 1.82. Their density-of-states mass, with all bands and valleys, is 5.78 mₑ. At the edge's own wavevector, the next band of its spin lies 1.03 eV lower. Among the states within 0.1 eV of the edge, that vertical distance falls to about 0.68 eV.", "The magnetic cell is twice as large as the crystal's primitive cell. That folds the bands, so the next band can be the same one, brought from another wavevector.", "The remaining notes are on the crystal's structure and ground state.", "The crystal's relaxation moved far from the starting structure.", "The crystal's relaxation began in space group P-1 with 7 atoms in the primitive cell, and ended within 0.03 Å of the higher symmetry of space group C2/m.", "The magnetic order is undecided, since the lowest states are too close to rank with confidence.", "The gap depends on the order: in r²SCAN+U+rVV10 and on the same k-points, another state, with a net moment of 5.0 μB per formula unit, has a gap that is 0.17 eV narrower."]}, "run_times": {"this_property": ["r²SCAN+U+rVV10 single point with band energies, 5 runs (14 atoms, 150 k-points, spin-polarised): from 19 s (bands at 100 k-points) to 33 s (bands at 320 k-points) on 16 vCPUs (AMD EPYC), summing to 2.1 min.", "BoltzTraP2, band interpolation and Boltzmann transport (14 atoms, 4 bands, 584 irreducible k-points): 8 s on 4 vCPUs (AMD EPYC).", "Together these used 34 vCPU-minutes."]}}